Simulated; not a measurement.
{"formula": "BiNiIrO6", "space_group": "P4_2nm", "property": "relaxed structure and formation energy", "method": {"name": "r²SCAN+U (U = 2.4 eV on Ni)", "program": "The DFT code, and the DFT code for spin–orbit coupling, in r²SCAN's locally collinear form", "known_error": "On oxides and halides with a U in our tests, it missed measured formation enthalpies by 0.03 eV per atom and volumes by 1% on average. Its competing phases and elements may have used any of our builds. Put on one zero, their energies agreed within 0.13 meV per atom in nine of ten, but about one magnetic run in fifty ended in another state."}, "notes": ["A learned potential took the relaxation's first steps, and DFT finished it. No distortion of lower symmetry was looked for, except any that an order of spins or orbitals brings, so the crystal may be unstable against one.", "The values with spin–orbit coupling rest on a further run, with no atom moved and the spins started along c. All the others leave it out. In our tests on four compounds of Pb, formation energies lay 0.12 eV per atom below measured enthalpies on average without the coupling, and 0.03 below with it.", "The hull is built from a list of measured and predicted phases of these elements, in the same method. Most of those were relaxed by a learned potential and then loosely by DFT, which in a few left the potential's cell as it was.", "The energies of the metals with a U, and of O₂, F₂ and Cl₂, each have a shift that is fitted to measured formation enthalpies.", "A label such as O1 counts that element's sites, in the structure's order.", "The formation energy is relative to rhombohedral Bi, Ni's fitted energy, fcc Ir and O₂'s fitted energy.", "Our list of phases has no other structure of this formula, so none was compared.", "Its gap is called direct or indirect in the zone of the magnetic cell, which is twice as large as the crystal's primitive cell and folds its bands.", "The magnetic orders were compared without spin–orbit coupling, which is strong on Ir, and can change which is lowest.", "r²SCAN+U can choose the wrong magnetic order, or give one to a crystal that really has none."], "caution": "Some of these results are doubtful; see the notes after them.", "values": {"formation_energy_eV_per_atom": -1.059, "energy_above_hull_meV_per_atom": 9, "band_gap_eV": 0.42, "gap_is_direct": true, "least_direct_gap_eV": 0.42, "density_g_per_cm3": 8.8, "volume_Å3_per_atom": 11.65, "magnetic_order": "antiferromagnetic", "kind_of_order_is_decided_in_this_method": true, "net_moment_μB_per_formula_unit": 0.0, "formation_energy_with_spin_orbit_eV_per_atom": -1.017, "band_gap_with_spin_orbit_eV": 0.45, "dimensions_of_bonding": 3, "is_polar": true, "nearest_neighbours_Å": {"Ir–O": 1.93, "Ni–O": 2.03, "Bi–O": 2.12}, "neighbours": {"Bi": "6 O (2 at 2.12, 2 at 2.14 and 2 at 2.17 Å) [BiO₆ octahedron, angles 73 to 104°]", "Ni": "6 O (2 at 2.03, 2 at 2.04 and 2 at 2.06 Å) [NiO₆ octahedron, angles 72 to 102°]", "Ir": "6 O (4 at 1.93 and 2 at 1.97 Å) [IrO₆ octahedron, angles 74 to 101°]", "O1": "1 Ir at 1.97 Å, 1 Ni at 2.04 Å and 1 Bi at 2.12 Å", "O2": "1 Ir at 1.93 Å, 1 Ni at 2.03 Å and 1 Bi at 2.17 Å", "O3": "1 Ir at 1.93 Å, 1 Ni at 2.06 Å and 1 Bi at 2.14 Å"}, "shortest_distances_of_other_pairs_Å": {"Bi–Ni": 3.17, "Bi–Ir": 3.19, "Ni–Ir": 3.22}, "lowest_mixture_of_other_formulas": [{"formula": "NiIrO4", "space_group": "Cmmm", "share_of_atoms": 0.667, "formation_energy_eV_per_atom": -1.003, "structure_is_from": "OQMD"}, {"formula": "BiO2", "space_group": "C2/c", "share_of_atoms": 0.333, "formation_energy_eV_per_atom": -1.199, "structure_is_from": "the Materials Project"}], "energy_above_that_mixture_meV_per_atom": 9}, "structure": {"cell": {"a": 4.68, "c": 9.576}, "sites": [["Bi", "2a", 0, 0, 0], ["Ni", "2a", 0, 0, 0.3307], ["Ir", "2a", 0, 0, 0.6668], ["O", "4c", 0.18, 0.18, 0.503], ["O", "4c", 0.1938, 0.1938, 0.8176], ["O", "4c", 0.2079, 0.2079, 0.171]], "relaxed_in": "r²SCAN+U (U = 2.4 eV on Ni)", "before_relaxation": {"source": "a calculated one from the Alexandria database", "space_group": "P4_2nm", "cell": {"a": 4.768, "c": 9.716}, "sites": [["Bi", "2a", 0, 0, 0], ["Ni", "2a", 0, 0, 0.3323], ["Ir", "2a", 0, 0, 0.6669], ["O", "4c", 0.1773, 0.1773, 0.5053], ["O", "4c", 0.1948, 0.1948, 0.8154], ["O", "4c", 0.2125, 0.2125, 0.1749]]}}, "notes_on_the_results": {"notes": ["Through its 6 O, Bi shares edges with 1 Ni and 1 Ir, and corners with 4 Ni and 4 Ir. Through its 6 O, Ni shares edges with 1 Bi and 1 Ir, and corners with 4 Bi and 4 Ir. Through its 6 O, Ir shares edges with 1 Bi and 1 Ni, and corners with 4 Bi and 4 Ni.", "Occupations of the d shells' natural orbitals, out of 1 for each spin, with U = 2.4 eV on Ni: Ni, majority 1.00, 0.99 × 2, 0.98 × 2 and minority 0.99 × 2, 0.98, 0.15 × 2.", "The electrons with a U may settle in several states, and this is the lowest that a search found in this cell.", "Spin–orbit coupling changes the gap by at most a third, and on average narrows the direct gaps by under a third of the least one, so the bands are taken not to be inverted by it.", "The crystal has moments on Ir, which has no U, and in our tests on such compounds the gap in r²SCAN+U was typically a third of HSE06's.", "That build's U acts on slightly different orbitals, and its runs started from the ground state's moments, but not from its filling of the orbitals. The two runs' gaps are 0.45 eV with the coupling and 0.43 eV without it. The gap with the coupling is given as it stands, so its difference from the ground state's own gap includes the change of PAW data.", "With spin–orbit coupling, Ir's spin density can point many ways within each atom, and r²SCAN has no unique form for that. The run with it takes the locally collinear form, which follows the spin's direction at each point. The gap and Ir's spin can depend strongly on that choice, and on the code. The projected form, which is the DFT code's default and takes only the spin along one axis, tends to give narrower gaps, and the multicollinear form wider ones. None is known to be the most accurate. We haven't tested this form's energies or densities of states against another code."]}, "run_times": {"relaxation_and_ground_state": ["The learned potential PET-OMat, first guess at the structure, which DFT may not use (18 atoms): 9 s on 4 vCPUs (AMD EPYC).", "r²SCAN+U single point, 15 runs: from 18 s (18 atoms, 100 k-points, light settings) to 53 s (18 atoms, 192 k-points, spin-polarised) on 4 vCPUs (AMD EPYC), summing to 8.3 min.", "r²SCAN+U single point, 12 runs (spin-polarised): from 14 s (36 atoms, 75 k-points, light settings) to 54 s (36 atoms, 128 k-points) on 16 vCPUs (AMD EPYC), summing to 5.2 min.", "r²SCAN+U search for the lowest filling of the orbitals, 2 runs (spin-polarised, light settings): 42 s (36 atoms, 9 k-points) and 90 s (18 atoms, 18 k-points) on 4 vCPUs (AMD EPYC).", "r²SCAN+U relaxation, 3 runs (spin-polarised): from 35 s (18 atoms, 192 k-points, 7 steps) to 85 s (36 atoms, 75 k-points, 7 steps) on 16 vCPUs, summing to 3.1 min.", "r²SCAN+U single point with band energies, 2 runs (36 atoms, 128 k-points, spin-polarised): 48 s (bands at 3 k-points) and 87 s (bands at 34 k-points) on 16 vCPUs (AMD EPYC).", "r²SCAN+U single point with band energies (36 atoms, 32 k-points, bands at 9 k-points, spin-polarised): 41 s on 16 vCPUs (Intel Xeon).", "r²SCAN+U+SOC single point with band energies (36 atoms, 32 k-points, bands at 9 k-points, with a search for the band edges over many further k-points): 4.6 min on 16 vCPUs (Intel Xeon).", "Together these used 4.9 vCPU-hours."]}}